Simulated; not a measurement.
{"formula": "ZnSnF4", "space_group": "P-1", "property": "Seebeck coefficient against doping and temperature", "of": {"carriers": "holes"}, "method": {"name": "Boltzmann equation at a constant relaxation time, on HSE06's bands with spin–orbit coupling, as our own script fitted them to its levels and r²SCAN's", "program": "The DFT code and BoltzTraP2 26.3.1", "known_error": "In our only tests with gaps over 1 eV in r²SCAN, on three oxides and TiCoSb, whose gaps reach 2.2 eV, it fell short of all 14 measured coefficients, typically by a third."}, "notes": ["BoltzTraP2 interpolated the bands from 298 k-points that symmetry leaves distinct, and misses further points near the edges by about 1 meV.", "Each mass is that of one parabolic band with as many holes and the same conductivity or Seebeck coefficient.", "While one sign of carrier conducts, the coefficient depends on how the relaxation time changes with energy, and not on its length. The second set of values has scattering in proportion to the density of states, which in doped crystals missed measurements by more, nearly always falling short, and sometimes had the wrong sign.", "The highest power factor is sought among the dopings of 10¹⁷ to 10²¹ per cm³ that give the coefficient the carriers' own sign, and leave the Fermi level within 0.5 eV of the gap.", "Doping only moves the Fermi level in the static crystal's bands, which is crude at 10²¹ per cm³. Phonon drag and polarons are left out, and whether the crystal can be so doped or so heated isn't calculated.", "The remaining notes are on the crystal's structure and ground state.", "The gap of a halide in r²SCAN is typically 25 to 35% too narrow, by our tests."], "caution": "Some of these results are doubtful; see the notes after them.", "values": {"net_doping_per_cm3": [1e+18, 1e+19, 1e+20, 1e+21], "seebeck_coefficient_microvolt_per_K": {"300 K": [619, 421, 226, 57], "600 K": [687, 488, 291, 103], "900 K": [724, 525, 327, 134]}, "seebeck_coefficient_with_scattering_by_density_of_states_microvolt_per_K": {"300 K": [590, 393, 204, 51], "600 K": [669, 471, 275, 90], "900 K": [706, 508, 310, 117]}, "seebeck_coefficient_by_axis_microvolt_per_K": {"best conducting": {"300 K": [619, 421, 226, 56], "600 K": [685, 487, 289, 100], "900 K": [722, 523, 325, 132]}, "second": {"300 K": [621, 423, 228, 60], "600 K": [691, 492, 295, 107], "900 K": [728, 530, 332, 138]}, "third": {"300 K": [609, 410, 212, 54], "600 K": [676, 478, 280, 105], "900 K": [723, 525, 328, 146]}}, "conductivity_over_relaxation_time_1e18_per_ohm_m_s": {"300 K": [0.018, 0.18, 1.8, 16], "600 K": [0.017, 0.17, 1.7, 15], "900 K": [0.016, 0.16, 1.6, 15]}, "conductivity_over_relaxation_time_by_axis_1e18_per_ohm_m_s": {"best conducting": {"300 K": [0.037, 0.37, 3.6, 32], "600 K": [0.034, 0.34, 3.4, 31], "900 K": [0.032, 0.32, 3.1, 29]}, "second": {"300 K": [0.016, 0.16, 1.6, 15], "600 K": [0.016, 0.16, 1.5, 15], "900 K": [0.015, 0.15, 1.5, 14]}, "third": {"300 K": [0.0015, 0.015, 0.14, 1.0], "600 K": [0.0013, 0.013, 0.12, 1.0], "900 K": [0.0011, 0.011, 0.11, 1.0]}}, "fermi_level_below_the_valence_band_top_eV": {"300 K": [-0.13, -0.07, 0.0, 0.13], "600 K": [-0.3, -0.18, -0.06, 0.12], "900 K": [-0.49, -0.31, -0.13, 0.1]}, "conductivity_mass_in_electron_masses": {"300 K": [1.5, 1.5, 1.6, 1.8], "600 K": [1.7, 1.7, 1.7, 1.8], "900 K": [1.8, 1.8, 1.8, 1.9]}, "seebeck_mass_in_electron_masses": {"300 K": [2.6, 2.6, 2.6, 1.9], "600 K": [2.2, 2.2, 2.2, 1.9], "900 K": [2.0, 2.0, 2.0, 1.7]}, "highest_power_factor_over_relaxation_time_1e10_W_per_m_K2_s": {"300 K": 10, "600 K": 20, "900 K": 28}, "doping_at_that_power_factor_per_cm3": {"300 K": 2e+20, "600 K": 4e+20, "900 K": 6e+20}, "seebeck_coefficient_at_that_power_factor_microvolt_per_K": {"300 K": 164, "600 K": 171, "900 K": 174}, "gap_of_these_bands_eV": 4.25}, "structure": {"cell": {"a": 5.021, "b": 5.444, "c": 6.663, "alpha": 72.8, "beta": 70.86, "gamma": 89.57}, "sites": [["Zn", "1a", 0, 0, 0], ["Zn", "1e", 0.5, 0.5, 0], ["Sn", "2i", 0.2309, 0.7327, 0.5659], ["F", "2i", 0.0203, 0.9731, 0.3089], ["F", "2i", 0.1816, 0.4533, 0.3058], ["F", "2i", 0.236, 0.3486, 0.88], ["F", "2i", 0.3481, 0.829, 0.8787]], "relaxed_in": "r²SCAN", "starting_structure": "a calculated one from the Alexandria database"}, "ground_state": {"method": "r²SCAN", "program": "dft", "energy_above_hull_meV_per_atom": 19, "magnetic_order": "none"}, "notes_on_the_results": {"notes": ["The bands are r²SCAN's, corrected by a fit to HSE06's own levels at 49 k-points. Near the edges the fit misses a point that is left out of it by about 2 meV, on average.", "The bands have a gap of 4.25 eV, against a gap of 3.50 eV in r²SCAN with spin–orbit coupling.", "Within 0.3 eV of their top, the valence bands have maxima at the zone-boundary point k = (0, 0, 0.5) (one valley). Here k is in the reciprocal axes of the conventional cell. Valleys with a barrier of under 15 meV between them count as one.", "The values without an axis are for grains of all orientations side by side. In so low a symmetry the axes are the conductivity's principal ones, which are found anew at each doping and temperature. It can conduct under 5% as well along the third as it does at best, so the coefficient there is of little use."]}, "run_times": {"this_property": ["r²SCAN+SOC single point with band energies, 6 runs (12 atoms, 60 k-points): from 12 s (bands at 19 k-points) to 1.8 min (bands at 136 k-points) on 16 vCPUs, summing to 3.4 min.", "Gaussian-process model of a hybrid's correction to the bands, 3 runs: 1 s each on 4 vCPUs (Intel Xeon), summing to 3 s.", "HSE06+SOC single point with band energies, 2 runs (12 atoms, 36 k-points, light settings): 1.9 min (bands at 12 k-points) and 2.2 min (bands at 18 k-points) on 16 vCPUs (Intel Xeon).", "BoltzTraP2, band interpolation and Boltzmann transport (12 atoms, 4 bands, 298 irreducible k-points): 7 s on 4 vCPUs (Intel Xeon).", "BoltzTraP2, band interpolation and search for valleys (12 atoms, 4 bands, 298 irreducible k-points): 5 s on 4 vCPUs (Intel Xeon).", "Together these used 2.0 vCPU-hours."]}}